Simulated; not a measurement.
{"material": "amorphous SiO₂/largely crystalline HfO₂ with an oxide layer of 50% Lu and 50% Pm", "family": "dipole layers between amorphous silica and largely crystalline hafnia", "design": {"dopant": "Lu", "codopant": "Pm", "share": 50}, "added_cations_1e14_per_cm2": {"Lu": 3.63, "Pm": 3.63}, "method": "Learned potentials made this structure. NEP89 quenched the two films, and PET-MAD relaxed them, and then, with every mass set to 25 u, melted the middle of the stack at 5000 K, held it at 3200 K for 4.5 ps, cooled it to 1400 K in 9 ps and then to 100 K, and relaxed it. r²SCAN in our DFT code at 500 eV (PAW, Γ point, dipole correction) then relaxed it for up to 12 steps, towards 0.12 eV/Å. Atoms tagged 0 stayed where the potentials put them, and those tagged 2 moved as one body. The undoped stacks' and crystalline oxides' values were calculated beforehand in our DFT code, with the same PAW files. A threshold shift is the vacuum step of a blank, which is the same stack with a layer of HfO₂, less this stack's. The learned potential is poor for open 4f shells, so it melted La in place of Pm, and only the DFT relaxation tells the two apart. There Pm is trivalent, with its 4f electrons held in the core, so their levels are left out of the gap.", "check_against_measurements": "This method missed its check: for six elements, differences between mean shifts were 0.32 V off, where 0.25 was allowed and predicting no change gives 0.44. That supports a large change's direction, and not its size. The other quantities are unchecked. No measured shift was compared for Lu. No measured shift was compared for Pm.", "limits": "There is no silicon channel, gate metal or fixed charge, and the layer was put at the interface by hand. The potentials have no explicit long-range electrostatics. PET-MAD's energies favour large dipoles more than r²SCAN's do, so it probably exaggerates differences between layers. The slab's free faces can set its gap. The melt's height is fixed by an assumed volume for each oxide, which the added thickness mostly repeats.", "note": "This is one small glass. Its step scatters from glass to glass by 0.6 to 1.2 V, depending on the layer, so only the mean of many is a prediction. A state's shares are as our DFT code divides it among the atoms, and another division would give other shares.", "caution": "Some of these results are doubtful; see the notes after them.", "zero_of_the_shifts": "The blank only adds HfO₂ to HfO₂, which should shift nothing, yet its vacuum step lies 0.26 ± 0.05 V from that of the stack with no layer, for an unknown cause. So the zero of these shifts is unsure by about that much, and those from the blank were mostly more negative than the measured ones.", "threshold_shift_of_all_cells_V": {"mean": -0.48, "standard_error": 0.073, "cells": 127, "mean_from_the_stack_with_no_layer": -0.215}, "r2SCAN": {"vacuum_step_hafnia_less_silica_eV": -1.627, "slab_gap_eV": 3.976, "highest_filled_state_shares": {"O": 0.83, "Si": 0.01, "Hf": 0.01, "Pm": 0.01, "Lu": 0.14}, "lowest_empty_state_shares": {"O": 0.39, "Si": 0.0, "Hf": 0.61, "Pm": 0.0, "Lu": 0.0}, "threshold_shift_V": 0.332, "largest_force_left_eV_per_angstrom": 0.091, "dopants": {"Lu": {"effective_coordination_number": 4.5, "oxygen_bond_angstrom": 2.169, "share_of_its_oxygens_on_Si": 0.5, "share_of_its_oxygens_on_Hf": 0.31}, "Pm": {"effective_coordination_number": 5.68, "oxygen_bond_angstrom": 2.381, "share_of_its_oxygens_on_Si": 0.45, "share_of_its_oxygens_on_Hf": 0.45}}, "Si_O_Si_bridges": 41, "oxygens_on_one_Si": 14, "O_O_bonds": 0}, "structure_from_the_learned_potentials": {"cell_angstrom": [10.5, 10.5, 29.0], "elements": "O O Si O O O O Si O O O Si O O O Si O Si Si O O O O O O O Si O Si Si O O O Si O O Si O Si O Si O O O O Si O O Si O Si O O O O Si O O Si O O Si Si O O Si Si O Si Si O O O O Hf O O O O O O O O O Hf Hf O Hf Hf O O Hf O Hf O O O Hf O Hf Hf O O O O O O Hf Hf O O O Hf Hf O O Hf O Hf O O Hf O O O Hf O O O O Hf Hf O Hf O O O Hf O O O O Hf Hf O O Pm Lu Lu O O O O Pm O Pm O O O Lu O O Pm Lu", "tags": "10001001100001100100101100100110101011111001100111110011100001001111001122121112221222121112211211212121222122111212121122221221111222112111212111111111111111111111", "positions_angstrom": [[6.51, 9.05, 9.831], [10.329, 9.98, 5.388], [3.38, 1.358, 6.091], [6.757, 5.049, 8.285], [5.743, 2.114, 13.976], [6.169, 8.656, 5.587], [4.841, 9.188, 7.77], [3.807, 10.156, 16.126], [5.86, 5.012, 10.858], [3.032, 5.545, 5.162], [8.821, 7.913, 5.464], [7.364, 7.682, 6.131], [7.902, 3.769, 6.316], [8.802, 7.637, 10.085], [4.022, 9.205, 10.284], [0.332, 0.782, 6.206], [10.494, 8.426, 7.496], [4.173, 2.054, 9.095], [10.331, 9.633, 8.585], [9.469, 2.91, 8.312], [7.954, 1.23, 12.18], [4.723, 3.605, 8.912], [5.656, 5.436, 13.47], [5.262, 0.854, 9.385], [10.488, 4.592, 6.608], [1.016, 7.548, 5.197], [9.847, 3.902, 9.539], [3.54, 8.05, 5.825], [9.413, 3.357, 6.751], [6.682, 5.184, 12.267], [1.349, 0.71, 11.744], [0.295, 0.471, 7.81], [0.81, 4.535, 9.1], [10.304, 8.426, 5.866], [4.855, 8.626, 12.862], [1.853, 0.997, 5.77], [0.941, 9.612, 11.478], [7.753, 6.368, 12.034], [3.769, 9.291, 11.88], [6.12, 3.507, 16.324], [2.744, 1.564, 11.83], [9.912, 2.078, 5.884], [6.963, 6.157, 5.827], [7.095, 2.907, 10.054], [8.836, 5.127, 9.835], [3.625, 4.202, 5.929], [1.872, 6.428, 7.328], [10.15, 9.268, 12.313], [7.866, 8.53, 9.137], [0.754, 9.392, 9.878], [6.151, 4.159, 9.517], [2.914, 8.816, 16.207], [3.558, 1.579, 7.698], [3.666, 2.724, 5.239], [3.121, 2.054, 10.32], [5.154, 9.728, 9.263], [4.479, 4.862, 18.264], [4.324, 0.111, 5.624], [2.386, 6.914, 5.844], [5.187, 4.408, 6.296], [7.48, 7.823, 7.73], [9.023, 6.311, 10.991], [4.714, 9.126, 6.168], [2.556, 3.998, 7.152], [2.619, 2.825, 12.82], [8.03, 2.604, 11.37], [7.931, 6.07, 16.306], [9.638, 2.964, 10.904], [6.7, 4.818, 6.673], [1.29, 4.928, 7.564], [10.362, 5.924, 11.755], [8.762, 9.853, 8.888], [6.358, 5.798, 23.773], [1.108, 8.552, 22.012], [2.924, 3.381, 18.628], [1.1, 5.824, 21.821], [9.592, 2.584, 16.702], [1.141, 9.922, 18.155], [9.757, 4.699, 20.128], [4.612, 8.554, 22.001], [4.611, 0.578, 21.816], [6.359, 0.548, 23.768], [9.787, 7.231, 19.419], [2.856, 5.799, 23.767], [9.861, 9.672, 22.31], [8.107, 1.835, 23.406], [2.741, 4.623, 20.192], [8.107, 7.084, 23.403], [1.098, 0.69, 19.739], [1.192, 2.142, 18.191], [7.903, 5.236, 17.843], [4.608, 1.836, 23.399], [4.607, 3.302, 22.01], [4.462, 0.656, 19.695], [6.391, 4.755, 20.121], [9.858, 8.236, 23.838], [2.63, 3.658, 16.55], [8.312, 0.592, 19.691], [6.356, 8.239, 23.825], [4.675, 6.255, 19.659], [4.608, 7.088, 23.394], [0.994, 4.717, 18.19], [6.356, 2.989, 23.834], [6.36, 10.326, 19.957], [1.104, 3.299, 22.01], [9.855, 5.794, 23.773], [8.114, 8.548, 22.012], [1.885, 5.567, 16.334], [9.854, 4.418, 22.303], [9.855, 2.987, 23.83], [10.437, 10.018, 15.72], [6.49, 6.849, 16.05], [8.136, 6.15, 19.758], [2.855, 4.42, 22.303], [9.914, 9.941, 20.269], [2.862, 8.238, 23.824], [2.774, 8.559, 18.287], [9.862, 0.546, 23.782], [9.895, 3.267, 18.488], [6.553, 7.317, 19.575], [2.856, 2.988, 23.83], [2.861, 9.671, 22.299], [8.114, 0.573, 21.825], [4.609, 5.824, 21.817], [8.539, 9.892, 18.042], [1.106, 1.835, 23.402], [2.863, 0.547, 23.767], [5.203, 9.679, 15.406], [4.237, 10.26, 17.8], [4.531, 7.608, 18.132], [6.276, 3.686, 18.25], [6.358, 4.42, 22.304], [8.105, 3.295, 22.01], [1.105, 7.086, 23.402], [2.816, 1.842, 20.029], [10.365, 2.045, 14.185], [8.106, 5.823, 21.821], [0.964, 6.112, 19.664], [4.815, 2.338, 18.653], [2.912, 9.805, 20.094], [1.104, 0.577, 21.821], [2.724, 7.137, 19.814], [6.365, 9.671, 22.299], [10.112, 8.834, 17.274], [2.246, 8.791, 12.053], [7.739, 0.166, 14.712], [7.884, 2.756, 14.987], [0.903, 1.491, 16.052], [9.543, 0.125, 13.74], [9.938, 1.889, 19.93], [3.485, 5.936, 15.24], [0.725, 5.183, 14.922], [7.642, 3.815, 12.462], [6.463, 8.776, 17.53], [8.855, 7.391, 16.651], [0.468, 4.096, 13.024], [1.264, 7.253, 17.605], [8.364, 5.05, 15.19], [3.067, 0.993, 15.649], [6.058, 0.174, 13.539], [3.89, 0.424, 12.282], [7.783, 2.41, 18.78], [4.234, 3.494, 14.758], [4.966, 7.188, 14.564]]}, "structure_after_r2SCAN": {"cell_angstrom": [10.5, 10.5, 29.0], "elements": "O O Si O O O O Si O O O Si O O O Si O Si Si O O O O O O O Si O Si Si O O O Si O O Si O Si O Si O O O O Si O O Si O Si O O O O Si O O Si O O Si Si O O Si Si O Si Si O O O O Hf O O O O O O O O O Hf Hf O Hf Hf O O Hf O Hf O O O Hf O Hf Hf O O O O O O Hf Hf O O O Hf Hf O O Hf O Hf O O Hf O O O Hf O O O O Hf Hf O Hf O O O Hf O O O O Hf Hf O O Pm Lu Lu O O O O Pm O Pm O O O Lu O O Pm Lu", "tags": "10001001100001100100101100100110101011111001100111110011100001001111001122121112221222121112211211212121222122111212121122221221111222112111212111111111111111111111", "positions_angstrom": [[6.49, 9.086, 9.818], [10.329, 9.98, 5.388], [3.38, 1.358, 6.091], [6.757, 5.049, 8.285], [5.677, 2.372, 13.738], [6.169, 8.656, 5.587], [4.841, 9.188, 7.77], [3.692, 10.513, 15.854], [5.829, 5.067, 10.814], [3.032, 5.545, 5.162], [8.821, 7.913, 5.464], [7.364, 7.682, 6.131], [7.902, 3.769, 6.316], [8.813, 7.717, 10.041], [3.953, 9.281, 10.231], [0.332, 0.782, 6.206], [10.494, 8.426, 7.496], [4.155, 2.071, 9.088], [10.331, 9.633, 8.585], [9.469, 2.91, 8.312], [7.903, 1.297, 12.034], [4.723, 3.605, 8.912], [5.608, 5.528, 13.382], [5.255, 0.887, 9.394], [10.488, 4.592, 6.608], [1.016, 7.548, 5.197], [9.837, 3.954, 9.5], [3.54, 8.05, 5.825], [9.413, 3.357, 6.751], [6.663, 5.274, 12.203], [1.265, 0.787, 11.731], [0.295, 0.471, 7.81], [0.816, 4.549, 9.096], [10.304, 8.426, 5.866], [4.857, 8.762, 12.737], [1.853, 0.997, 5.77], [0.881, 9.666, 11.489], [7.734, 6.446, 11.946], [3.712, 9.403, 11.823], [5.951, 3.808, 16.067], [2.657, 1.653, 11.779], [9.912, 2.078, 5.884], [6.963, 6.157, 5.827], [7.097, 2.963, 10.004], [8.835, 5.19, 9.768], [3.625, 4.202, 5.929], [1.872, 6.428, 7.328], [10.079, 9.354, 12.312], [7.847, 8.586, 9.107], [0.735, 9.411, 9.891], [6.127, 4.189, 9.498], [2.737, 9.218, 15.915], [3.558, 1.579, 7.698], [3.666, 2.724, 5.239], [3.05, 2.098, 10.266], [5.136, 9.762, 9.249], [4.293, 5.243, 17.962], [4.324, 0.111, 5.624], [2.386, 6.914, 5.844], [5.187, 4.408, 6.296], [7.48, 7.823, 7.73], [9.014, 6.382, 10.916], [4.714, 9.126, 6.168], [2.556, 3.998, 7.152], [2.536, 2.957, 12.727], [8.03, 2.704, 11.309], [7.828, 6.401, 16.054], [9.64, 3.062, 10.895], [6.7, 4.818, 6.673], [1.29, 4.928, 7.564], [10.369, 6.027, 11.648], [8.751, 9.896, 8.834], [6.175, 6.225, 23.463], [0.925, 8.979, 21.702], [2.753, 3.739, 18.353], [0.916, 6.251, 21.511], [9.404, 2.91, 16.448], [0.959, 10.256, 17.91], [9.596, 5.104, 19.834], [4.428, 8.981, 21.691], [4.427, 1.006, 21.506], [6.175, 0.975, 23.458], [9.639, 7.629, 19.099], [2.672, 6.226, 23.457], [9.677, 10.099, 22.0], [7.923, 2.262, 23.095], [2.537, 5.015, 19.884], [7.924, 7.511, 23.093], [0.913, 1.073, 19.438], [1.01, 2.515, 17.92], [7.811, 5.561, 17.578], [4.425, 2.264, 23.089], [4.423, 3.729, 21.7], [4.29, 1.032, 19.398], [6.211, 5.18, 19.817], [9.674, 8.664, 23.527], [2.465, 3.926, 16.262], [8.115, 0.958, 19.373], [6.172, 8.666, 23.514], [4.522, 6.654, 19.333], [4.424, 7.516, 23.084], [0.828, 5.07, 17.882], [6.172, 3.416, 23.524], [6.175, 10.689, 19.672], [0.92, 3.726, 21.7], [9.672, 6.222, 23.463], [7.93, 8.976, 21.702], [1.722, 5.844, 16.029], [9.67, 4.846, 21.993], [9.671, 3.414, 23.52], [10.342, 10.408, 15.507], [6.378, 7.193, 15.898], [7.991, 6.556, 19.45], [2.671, 4.847, 21.993], [9.726, 10.333, 19.962], [2.678, 8.665, 23.514], [2.605, 8.929, 17.984], [9.678, 0.973, 23.472], [9.7, 3.653, 18.204], [6.421, 7.718, 19.196], [2.672, 3.415, 23.52], [2.678, 10.098, 21.989], [7.93, 1.0, 21.515], [4.426, 6.251, 21.507], [8.314, 10.22, 17.747], [0.923, 2.262, 23.092], [2.679, 0.974, 23.456], [5.113, 9.999, 15.222], [4.101, 10.625, 17.522], [4.368, 7.989, 17.815], [6.102, 4.062, 17.978], [6.174, 4.847, 21.994], [7.921, 3.722, 21.7], [0.921, 7.513, 23.091], [2.64, 2.222, 19.738], [10.178, 2.396, 13.942], [7.922, 6.25, 21.511], [0.819, 6.491, 19.338], [4.654, 2.725, 18.4], [2.742, 10.198, 19.799], [0.92, 1.004, 21.511], [2.57, 7.525, 19.519], [6.181, 10.098, 21.989], [9.932, 9.194, 17.013], [2.207, 8.879, 12.06], [7.665, 0.536, 14.619], [7.737, 3.069, 14.796], [0.781, 1.9, 15.796], [9.438, 0.406, 13.553], [9.739, 2.269, 19.627], [3.341, 6.112, 14.925], [0.544, 5.384, 14.682], [7.637, 3.909, 12.4], [6.278, 9.155, 17.236], [8.78, 7.708, 16.332], [0.502, 4.239, 12.83], [1.135, 7.587, 17.297], [8.158, 5.346, 14.939], [3.001, 1.377, 15.367], [6.034, 0.43, 13.376], [3.805, 0.531, 12.238], [7.578, 2.778, 18.508], [4.145, 3.706, 14.582], [4.892, 7.328, 14.37]]}, "notes_on_the_results": {"known_limit": "Where our DFT code holds a lanthanide's 4f shell in the core, it uses pslibrary's PAW files with an added f projector. That projector was set by agreement with VASP, so a repeat in VASP isn't wholly independent. "}, "run_times": ["melt and quench of 2 cells with the learned potential PET-MAD, 64 runs (164 atoms): 2,799 to 5,466 s each on 4 vCPUs (AMD EPYC, Intel Xeon).", "r²SCAN relaxation in our DFT code, 128 runs (164 atoms): 192 to 1,588 s each on 16 vCPUs (AMD EPYC, Intel Xeon).", "HSE06 single point in our DFT code, 4 runs (164 atoms): 889 to 1,066 s each on 16 vCPUs (Intel Xeon)."]}